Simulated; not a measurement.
{"formula": "Ca4GdO(BO3)3", "space_group": "Cm", "property": "relaxed structure and ground state", "method": {"name": "vdW-DF2", "program": "VASP 6.6.1", "in_general": "The crystal is relaxed with density functional theory in VASP, a plane-wave PAW code, using vdW-DF2, a nonlocal van der Waals functional, with spin. DFT starts from a learned potential's guess (PET-MAD or PET-OMat) where that lies near the starting structure, and from the starting structure too where the guess goes far. A few collinear magnetic orders are tried wherever a moment survives, and the relaxation keeps the starting symmetry unless such an order lowers it. All this is at 0 K, for perfectly ordered crystals, without zero-point energy, spin–orbit coupling or a Hubbard U. VASP gives the energies, forces and stresses, and our own optimiser moves the atoms and the cell, with the stress corrected for the finite cutoff."}, "caution": "Some of these results are doubtful; see the notes after them.", "structure": {"cell": {"a": 8.211, "b": 16.336, "c": 3.607, "beta": 101.16}, "sites": [["Ca", "4b", 0, 0.1132, 0], ["Ca", "4b", 0.1226, 0.3184, 0.3285], ["Gd", "2a", 0.3603, 0, 0.6743], ["B", "2a", 0.7353, 0, 0.3738], ["B", "4b", 0.3073, 0.1955, 0.7521], ["O", "2a", 0.1843, 0, 0.093], ["O", "2a", 0.5619, 0, 0.2786], ["O", "4b", 0.1513, 0.173, 0.5559], ["O", "4b", 0.3199, 0.426, 0.4208], ["O", "4b", 0.3252, 0.2697, 0.942], ["O", "4b", 0.4444, 0.1441, 0.7534]], "relaxed_in": "vdW-DF2", "starting_structure": "a measured one from the Crystallography Open Database", "before_relaxation": {"space_group": "Cm", "cell": {"a": 8.078, "b": 15.981, "c": 3.552, "beta": 101.26}, "sites": [["Ca", "4b", 0, 0.1127, 0], ["Ca", "4b", 0.1203, 0.3184, 0.3258], ["Gd", "2a", 0.3585, 0, 0.6737], ["B", "2a", 0.7347, 0, 0.3748], ["B", "4b", 0.3076, 0.1944, 0.7556], ["O", "2a", 0.1844, 0, 0.0949], ["O", "2a", 0.5609, 0, 0.2824], ["O", "4b", 0.151, 0.1724, 0.5591], ["O", "4b", 0.3196, 0.4254, 0.4227], ["O", "4b", 0.3275, 0.2684, 0.951], ["O", "4b", 0.4447, 0.143, 0.7518]]}}, "values": {"volume_Å3_per_atom": 13.19, "density_g_per_cm3": 3.57, "formation_energy_eV_per_atom": -3.323, "band_gap_eV": 2.89, "least_direct_gap_eV": 2.89, "magnetic_order": "ferromagnetic", "net_spin_moment_μB_per_formula_unit": 7.0, "largest_atomic_spin_moment_μB": 6.79}, "measured": ["Measured at an unlisted temperature: a = 8.078 Å, b = 15.981 Å, c = 3.552 Å and β = 101.26° (Mougel et al., Journal of Materials Chemistry, 1998; COD 7209446). The relaxed volume is 5.5% larger. In the measured cell, the relaxed fractional coordinates put every atom within 0.04 Å of its measured place."], "notes_on_the_results": {"notes": ["Relaxed Ca₄GdO(BO₃)₃: space group Cm, 18 atoms in the primitive cell, 13.19 Å³ per atom, 3.57 g/cm³", "Neighbours: Ca1 has 6 O at 2.36 to 2.42 Å [CaO₆ octahedron, angles 81 to 101°]. Ca2 has 8 O (6 at 2.37 to 2.62 and 2 at 2.94 to 3.01 Å). Gd has 6 O at 2.28 to 2.47 Å [GdO₆ octahedron, angles 77 to 104°; 2 more O at 3.29 Å]. B1 and B2 have 3 O at 1.39 to 1.40 Å. O1 has 2 Gd at 2.28 and 2.30 Å and 2 Ca at 2.37 Å. O2 has 1 B at 1.40 Å and 2 Gd at 2.39 and 2.47 Å. O3 and O4 have 1 B at 1.39 Å and 3 Ca at 2.36 to 2.51 Å. O5 has 1 B at 1.39 Å and 4 Ca (3 at 2.38 to 2.62 and 1 at 2.94 Å). O6 has 1 B at 1.40 Å, 2 Ca at 2.38 and 2.40 Å and 1 Gd at 2.45 Å. The shortest Ca–B distance is 2.79 Å, Ca–Ca 3.61 Å, Gd–Gd 3.61 Å and Ca–Gd 3.86 Å.", "Formation energy: −3.323 eV per atom, from fcc Ca (space group Fm-3m), hcp Gd (space group P6_3/mmc, antiferromagnetic in vdW-DF2, unlike the real metal), α-rhombohedral B (space group R-3m) and O₂ molecules.", "Magnetism: undecided, since the lowest states are too close to rank with confidence. One has opposed spins and no net moment, and the results here are for another, which is ferromagnetic, with a net moment of 7.00 μB per formula unit (μ₀M = 0.344 T). The moments within atomic spheres, whose radii are about 0.4 of each atom's shortest bond and so grow with it, are Gd 6.79 μB.", "No state is clearly lower than this one, of those found from seven collinear starts. On the structure relaxed from parallel spins, rougher runs with fewer k-points give the states these energies in meV per Gd, by the share of Gd–Gd pairs that are opposed: all at 3.61 Å, all at 8.21 Å and half at 9.14 Å, −4.3; none at 3.61 Å, all at 8.21 Å and half at 9.14 Å, −4.1; all at 3.61 Å, none at 8.21 Å and none at 9.14 Å, −3.4; half at 3.61 Å, all at 8.21 Å and half at 9.14 Å, −3.3; parallel, 0. With the full k-points, and relaxed only where that promised a gain, the best other state lies 3.5 meV per Gd lower. That is within these runs' error, and here parallel spins are shown. The list leaves out further states, from −0.3 up.", "Band gap (vdW-DF2): 2.89 eV, direct, at Γ. Both edges belong to the minority spin."]}, "run_times": {"this_calculation": ["VASP, vdW-DF2 single point, 14 runs (spin-polarised): from 54 s (18 atoms, 20 k-points, light settings) to 15 min (72 atoms, 8 k-points, light settings) on 32 vCPUs, summing to 64 min.", "The learned potential PET-OMat, finite-difference Hessian to precondition DFT's relaxation (18 atoms): 13 s on 4 vCPUs (AMD EPYC).", "VASP, vdW-DF2 relaxation (18 atoms, 20 k-points, spin-polarised, 4 steps): 4.5 min on 32 vCPUs (Intel Xeon).", "VASP, vdW-DF2 single point with band energies (18 atoms, 80 k-points, bands at 107 k-points, spin-polarised): 8.5 min on 32 vCPUs (Intel Xeon).", "Together these used 41 vCPU-hours."]}}